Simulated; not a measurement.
{"formula": "BiVO4", "space_group": "I4_1/amd", "property": "a first look at the mean thermal expansion and, from orthorhombic up, each axis's", "method": {"name": "quasi-harmonic phonons in a learned potential, starting from the crystal as relaxed in r²SCAN", "program": "the learned potential PET-OMat", "settings": {"potential": "PET-OMat"}, "run_in": "PET-OMat", "by_quantity": ["bulk modulus: PET-OMat, Reuss's bound at 300 K, on a structure that the potential relaxed and DFT didn't", "Grüneisen parameter: PET-OMat, quasi-harmonic to first order, on a structure that the potential relaxed and DFT didn't, at 300 K", "heat capacity: PET-OMat, quasi-harmonic to first order, at constant pressure, on a structure that the potential relaxed and DFT didn't, at 300 K", "linear thermal expansion: PET-OMat, quasi-harmonic to first order, on a structure that the potential relaxed and DFT didn't, at 300 K; a mean over directions", "mean linear thermal expansion: PET-OMat, quasi-harmonic to first order, on a structure that the potential relaxed and DFT didn't; a mean over directions"], "in_general": "The potential, not DFT, relaxes the crystal, whose phonons are calculated with it pulled and pushed. Grüneisen's relation gives the expansion, at the volume of 0 K. A potential's phonons can change erratically with strain. Which axis expands most is often wrong. The potential gives the forces and stresses. Our own scripts relax the crystal and take its compliance and force constants by finite differences, phonopy interpolates those, and the scripts sum over the modes.", "caveats": ["This first-order formula was chosen here over the full quasi-harmonic one because it matched measured expansions better, and this crystal may have been among those compared."]}, "caution": "Some of these results are doubtful; see the notes after them.", "structure": {"origin_choice": 2, "cell": {"a": 7.303, "c": 6.441}, "sites": [["Bi", "4a", 0, 0.75, 0.125], ["V", "4b", 0, 0.25, 0.375], ["O", "16h", 0, 0.0689, 0.2059]], "relaxed_in": "r²SCAN", "starting_structure": "a measured one from the Crystallography Open Database"}, "values": {"mean_linear_thermal_expansion_at_300_K_by_a_learned_potential_in_10⁻⁶/K": 11.4, "mean_linear_thermal_expansion_from_300_to_1000_K_by_a_learned_potential_in_10⁻⁶/K": 12.4, "mean_Grüneisen_parameter_at_300_K_by_a_learned_potential": 1.68, "thermal_pressure_coefficient_at_300_K_by_a_learned_potential_in_MPa/K": 3.66, "Reuss_bulk_modulus_at_300_K_by_a_learned_potential_in_GPa": "102.6 (and 109.7 at 0 K without vibrations)", "heat_capacity_at_constant_pressure_at_300_K_by_a_learned_potential_in_J/(K·mol_of_atoms)": 20.0, "thermal_expansion_along_a_at_300_K_by_a_learned_potential_in_10⁻⁶/K": 8.7, "thermal_expansion_along_b_at_300_K_by_a_learned_potential_in_10⁻⁶/K": 8.7, "thermal_expansion_along_c_at_300_K_by_a_learned_potential_in_10⁻⁶/K": 16.9}, "notes_on_the_results": {"notes": ["Thermal expansion, quasi-harmonic to first order, in the learned potential PET-OMat, which learned PBE. The potential itself relaxed the crystal, to 14.86 Å³ per atom, and every value here is for that structure, which DFT didn't relax. The phonons are on a dense mesh, with the crystal pulled and pushed a little. The axes are those of its cell in I4_1/amd, with a = 7.40 and c = 6.50 Å. The values along them are very unsure: the length of our pulls alone can part two equivalent directions by 10 × 10⁻⁶/K, as it did when hcp Zr was treated as orthorhombic. It leaves out electrons, spins, defects, melting and other changes of phase, and any anharmonicity beyond the modes' shift with strain. PET-OMat learned the oxides and fluorides of V with a Hubbard U.", "At 300 K the mean linear coefficient is 11.4 × 10⁻⁶/K: 8.7 across c and 16.9 along c. The mean coefficient is 9.0 at 100 K, 10.6 at 200 K, 11.9 at 400 K, 12.2 at 500 K, 12.5 at 700 K and 12.7 at 1000 K, and averages 12.4 from 300 to 1000 K. The modes and the stiffness are kept as at 0 K, so a real crystal's coefficient usually rises further when hot.", "At 300 K the coefficient is the mean Grüneisen parameter, 1.68, times the heat capacity, 2.18 J/(K cm³), over three times the bulk modulus, 106.9 GPa by Reuss's bound, all at the volume that zero-point motion gives at 0 K. The first two multiply to the thermal pressure coefficient, by which the pressure rises at fixed volume: 3.66 MPa/K.", "The lowest third of the modes, at 97 cm⁻¹ on average and with 48% of their kinetic energy on Bi, have a Grüneisen parameter of 3.06, and add 8.6 × 10⁻⁶/K to the mean coefficient. For the middle third (242 cm⁻¹, 84% on O) those are 0.66 and 1.7, and for the highest (642 cm⁻¹, 78% on O) 0.77 and 1.1.", "If the cell were held, the thermal pressure would grow by 3.31 across c and 5.74 along c, in MPa/K. The compliances that turn that into strain, at the volume of 0 K, are S₁₁ + S₁₂ = 5.84, S₁₃ = −1.85 and S₃₃ = 5.07 per TPa.", "Zero-point motion changes the static crystal's volume by +0.55%, and warming to 300 K by a further +0.80%. That takes the bulk modulus from the static crystal's 109.7 GPa to 102.6. The heat capacity at 300 K is 19.7 J/(K·mol of atoms) at constant volume, and 20.0 at constant pressure."], "on_the_method": {"caveats": ["The phonons are on a dense mesh, with the crystal pulled and pushed a little. The axes are those of its cell in I4_1/amd, with a = 7.40 and c = 6.50 Å. The values along them are very unsure: the length of our pulls alone can part two equivalent directions by 10 × 10⁻⁶/K, as it did when hcp Zr was treated as orthorhombic. It leaves out electrons, spins, defects, melting and other changes of phase, and any anharmonicity beyond the modes' shift with strain."]}}, "run_times": {"this_calculation": ["The learned potential PET-OMat, relaxation (12 atoms): 11 s on 4 vCPUs (AMD EPYC).", "The learned potential PET-OMat, relaxation, and quasi-harmonic phonons in supercells (12-atom unit cell): 2.6 min on 4 vCPUs (AMD EPYC).", "Together these used 11 vCPU-minutes."]}}